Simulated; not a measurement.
{"fragment": "EtCpH", "formula": "C7H10", "abbreviations": {"EtCpH": "1-ethylcyclopentadiene, C7H10"}, "face": "RuAl(100)", "about": "Part of a network of reactions for the thermal atomic layer deposition of RuAl on itself. The slab was cut from the crystal at rev-vdW-DF2's lattice (a = 2.993 Å), and is 8.8 Å thick, with its lowest 57% of atoms held and Al outermost. In rev-vdW-DF2 it had the lowest surface energy of 8 endings of 5 low-index faces that aren't polar, each in its smallest cell, at chemical potentials midway between those of the film's equilibria with its two neighbouring solids. In rev-vdW-DF2's tests of this slab with Cl, CO and an adatom, a finer k-mesh than the energies' moved an energy of adsorption by up to 0.02 eV (0.9%), a wider cell (where the site was the same) by 0.02 eV (0.9%), and more held layers by 0.02 eV (1.2%), where the percentages are of those energies' mean size.", "method": "Plane-wave PAW DFT. rev-vdW-DF2 made the structures and vibrations, from starts that learned potentials proposed, and r²SCAN+rVV10, optB88-vdW and RPBE are single points on those structures. optB88-vdW is close kin to rev-vdW-DF2, so their agreement shows little, and RPBE has no dispersion, so it binds large fragments too weakly. A star marks what is adsorbed. Each fragment is alone in its cell on a clean face, where a film that grows is crowded and rough. Energies are electronic, with no zero-point energy unless they say so. The slab is Al48Ru36, with its lowest 48 atoms held, in a cell of 1.07 nm² by 27.5 Å, with a dipole correction. Its k-mesh is 2×2 shifted for structures and 3×3 for energies, which are extrapolated from a Gaussian smearing of 0.2 eV. Each energy had a search for lower electronic states. rev-vdW-DF2's also tested for a magnet, and the other methods have spin only where it found one. Free molecules and solids were relaxed in rev-vdW-DF2 too, in cells and meshes of their own, and each method has one cutoff for them and the slab. Atoms count as bonded within 1.22 times the sum of their covalent radii plus 0.1 Å, and hollows of different stacking aren't told apart. Wavenumbers are with the slab held still, so by the reduced mass the stretch of a bond to one of its atoms is too low, by up to about half where that atom is much the lighter.", "search": "The learned potential PET-MAD relaxed 112 starts, which were made by docking it at random sites. It then tried 96 changes to the lowest. Another learned potential relaxed 144 more starts. DFT relaxed 5 of the proposed structures.", "known_errors": ["Against 9 binding energies of H, O and small molecules on Ru, Rh and Ir, derived from measurements, the mean absolute error was 0.33 eV (29% of the mean size) in rev-vdW-DF2, 0.49 (43%) in r²SCAN+rVV10, 0.33 (29%) in optB88-vdW and 0.29 (25%) in RPBE. In rev-vdW-DF2, all of them were too strong. RPBE's error is mostly that of NH₃ and two alkanes, which it binds too weakly or not at all. In rev-vdW-DF2, 7 differences between them of over 0.2 eV (0.61 on average) were 25% off, and 100% had the right sign. So rev-vdW-DF2 missed our pass mark (0.2 eV and 25%, with differences under 50% off and 85% right in sign). Trends between faces are barely tested. No measured case had a halogen, a precursor or a large ligand, or was on Mo or a compound.", "A random 75 early fragments were searched again, about three times as hard and from another seed. In rev-vdW-DF2 that found a state over 0.1 eV lower (3% of a mean formation energy) in 6 of them, by at most 0.8 eV. The larger ones among them had had about 50 to 65 starts on PET-MAD, where later ones have 112."], "first_starts_that_became_something_else_on_PET-MAD": {"cyclo[C(CH2CH3)CH2CHCCH]* + H*": 1}, "adsorption_energy_eV": {"reaction": "EtCpH(g) → EtCpH*", "rev-vdW-DF2": -1.49, "r²SCAN+rVV10": -1.37, "optB88-vdW": -1.57, "RPBE": -0.3, "range": "1.27 eV, 107% of their mean size (0.20 eV without RPBE)", "signs": "agree"}, "formation_energy_eV": {"reaction": "7 CH4(g) → EtCpH* + 9 H2(g)", "rev-vdW-DF2": 5.62, "r²SCAN+rVV10": 6.65, "optB88-vdW": 5.51, "RPBE": 7.64, "range": "2.13 eV, 34% of their mean size (1.14 eV without RPBE)", "signs": "agree"}, "desorption": {"about": "Whole, by detailed balance with an ideal gas, assuming that every collision sticks with no barrier, on 15 sites a nm². It may react sooner. The adsorbate's atoms vibrate harmonically on a rigid slab, with imaginary modes and those under 50 cm⁻¹ raised to that, which understates the entropy of what is loosely bound.", "°C": [200, 300, 400], "rev-vdW-DF2_zero_point_change_on_adsorbing_eV": -0.03, "free_energy_of_adsorption_at_10_Pa_eV": {"rev-vdW-DF2": [-0.09, 0.21, 0.5], "r²SCAN+rVV10": [0.03, 0.32, 0.62], "optB88-vdW": [-0.17, 0.12, 0.41]}, "log10_rate_constant_per_s": {"rev-vdW-DF2": [3.0, 5.7, 7.6], "r²SCAN+rVV10": [4.2, 6.7, 8.5], "optB88-vdW": [2.1, 4.9, 6.9], "range": [2.1, 1.8, 1.6]}, "unbound_at_this_structure_or_too_weakly_bound_for_a_rate_in": ["RPBE"]}, "in_rev-vdW-DF2": {"bonded": "C to 1 Al (×3)", "bonds_to_the_slab_Å": {"C8–Al(s)": [2.13], "C9–Al(s)": [2.44], "C13–Al(s)": [2.13]}, "own_bonds_Å": {"C1–C5": 1.53, "C5–C8": 1.54, "C8–C9": 1.5, "C9–C11": 1.38, "C11–C13": 1.47, "C8–C15": 1.56, "C13–C15": 1.55}, "bader_charge_e": -1.58, "bader_charges_e": {"C1": 0.03, "C5": 0.06, "C8": -0.5, "C9": -0.25, "C11": -0.15, "C13": -0.51, "C15": 0.03}, "work_function_eV": {"clean": 3.36, "with_it": 3.46}, "largest_move_of_a_slab_atom_Å": 0.3, "wavenumbers_cm-1": "60 84 108 130 149 210 239 268 298 327 403 448 545 619 740 749 763 798 843 880 889 921 957 985 1000 1043 1053 1072 1092 1121 1194 1238 1255 1298 1320 1341 1412 1427 1436 1441 1476 2616 2849 2851 2884 2904 2949 2968 3002 3060 3081", "poses_and_their_eV_above_it_on_the_structures_mesh": [["C to 1 Al (×3)", 0.0], ["C to 1 Al (×4); H to 1 Al", 0.04], ["C to 1 Al (×2)", 0.11], ["C to 1 Al (×2)", 0.17], ["C to 1 Al (×4)", 0.54]], "structure_Å": "C1 0.00 0.00 3.40; H2 -0.57 0.13 2.47; H3 -0.73 -0.07 4.22; H4 0.59 0.92 3.55; C5 0.89 -1.24 3.33; H6 1.36 -1.39 4.33; H7 0.26 -2.13 3.16; C8 2.00 -1.18 2.26; C9 2.88 -2.39 2.35; H10 2.49 -3.39 2.53; C11 4.22 -2.06 2.42; H12 5.02 -2.79 2.57; C13 4.45 -0.62 2.24; H14 5.23 -0.22 2.90; C15 3.04 -0.04 2.53; H16 2.97 0.28 3.59; H17 2.81 0.92 1.98; Al(s) 1.24 -1.17 0.27; Al(s) 3.60 -2.84 0.07; Al(s) 5.15 -0.37 0.25"}, "run_times": ["a search for a fragment's poses with the learned potential PET-MAD (101 atoms): 640 s on 16 vCPUs (AMD EPYC).", "relaxations with a learned potential, and not DFT (101 atoms): 22 s on one shared H100.", "rev-vdW-DF2 relaxation of a slab, 6 runs (84 to 101 atoms): 28 to 291 s each on 16 vCPUs (AMD EPYC, Intel Xeon).", "rev-vdW-DF2 single point on a slab, with a search for lower electronic states, 4 runs (84 to 101 atoms): 16 to 432 s each on 16 vCPUs (AMD EPYC).", "r²SCAN+rVV10 single point on a slab, with a search for lower electronic states, 2 runs (84 to 101 atoms): 105 to 239 s each on 16 vCPUs (AMD EPYC).", "optB88-vdW single point on a slab, with a search for lower electronic states, 2 runs (84 to 101 atoms): 30 to 69 s each on 16 vCPUs (AMD EPYC, Intel Xeon).", "RPBE single point on a slab, with a search for lower electronic states, 2 runs (84 to 101 atoms): 25 to 33 s each on 16 vCPUs (AMD EPYC).", "rev-vdW-DF2 force constants of an adsorbate by finite differences in the DFT code, 3 runs (101 atoms): 582 to 726 s each on 16 vCPUs (AMD EPYC)."]}